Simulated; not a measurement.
{"formula": "SrCaZn2", "space_group": "P4/mmm", "property": "Bader charges", "method": {"name": "r²SCAN, with Bader's analysis of the density", "program": "our DFT code", "known_error": "In our tests on over 100 crystals, our DFT code's and VASP's mean charges of an element differed by 0.01 e in the median, and by about 0.3 e at most, in perchlorates, where our DFT code's match a calculation with all the electrons."}, "notes": ["A Bader charge is not an oxidation state: in a salt it's usually smaller, and in an alloy it also counts how the atoms share the space.", "Our own script averages the atoms' charges, and gives any maximum of the density on a bond between two like atoms of a non-metal or metalloid to those atoms.", "Electrons between the atoms, as in an electride, count as an atom's unless the density has a maximum there."], "caution": "The crystal's structure or ground state is in some doubt; see the notes after the results.", "values": {"mean_charges_e": {"Sr": 1.21, "Ca": 1.3, "Zn": -1.26}, "mean_basin_volumes_Å3": {"Sr": 21.0, "Ca": 16.4, "Zn": 35.0}}, "structure": {"cell": {"a": 5.354, "c": 3.748}, "sites": [["Sr", "1a", 0, 0, 0], ["Ca", "1c", 0.5, 0.5, 0], ["Zn", "2e", 0, 0.5, 0.5]], "relaxed_in": "r²SCAN", "starting_structure": "a calculated one from the Alexandria database"}, "ground_state": {"method": "r²SCAN", "program": "our DFT code", "energy_above_hull_meV_per_atom": 62, "magnetic_order": "none"}, "notes_on_the_results": {"notes": ["The remaining notes are on the crystal's structure and ground state.", "Another structure of this formula, one from the Materials Project in space group Pmc2_1, lies 42 meV per atom below the crystal."]}, "run_times": {"this_property": ["Our DFT code, r²SCAN single point with Bader charges (4 atoms, 1,944 k-points): 23 s on 4 vCPUs (Intel Xeon)."]}}